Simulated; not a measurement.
{"formula": "Ti6Al2C", "space_group": "Fm-3m", "property": "optical response and colour of a metal", "method": {"name": "r²SCAN", "program": "dft", "known_error": "In our tests on 21 metals, its reflectance near 633 nm missed the measured one by 4 percentage points in the median, but by 19 to 28 in copper, TiN and AuAl₂, and in an earlier test by 38 in VN."}, "notes": ["The spectrum is that of independent particles, without local fields or spin–orbit coupling. The free electrons' damping isn't calculated, but taken as 0.1 eV. The transitions between bands are smeared by 0.1 eV, and their lifetimes, which would smooth peaks and dips, are left out.", "A reflectance is a flat surface's at normal incidence, and the colour is that of its mirror reflection in daylight. They and ε are means over polarisations. The film is free-standing and has that mean ε, and the sunlight is AM1.5G. The sphere is far smaller than the wavelength, and a value for a range is a mean over photon energy. The dip is the lowest clear local minimum from 390 to 750 nm, and its place is only rough.", "These are the figures of the magnetic order that is given, and can change much with that order. The plasma energy and colour can be far off if the moments are false.", "The lowest plasmon is taken as the first energy at which ε₁ rises through zero with an ε₂ under 2, or under 5 if that zero is sharp. The strongest peak of energy loss can lie far higher. Over 8 eV ε₁ often grazes zero, so the plasmon can be many eV wide, and another zero could have counted. Its energy hasn't been tested against measurement."], "caution": "The crystal's structure or ground state is in some doubt; see the notes after the results.", "structure": {"cell": {"a": 8.228}, "sites": [["Ti", "24e", 0.2549, 0, 0], ["Al", "8c", 0.25, 0.25, 0.25], ["C", "4a", 0, 0, 0]], "relaxed_in": "r²SCAN", "starting_structure": "a calculated one from the Alexandria database"}, "values": {"unscreened_plasma_energy_of_free_electrons_eV": 1.95, "lowest_plasmon_eV": 16.43, "interband_onset_eV": null, "reflectance_percent": {"450 nm": 58, "550 nm": 49, "633 nm": 48, "650 nm": 48}, "permittivity_at_633_nm": {"ε1": 5.2, "ε2": 18}, "dip_in_reflectance": {"wavelength_nm": 580, "reflectance_percent": 47}, "interband_ε2": {"0.5 eV": 91, "0.75 eV": 43, "1 eV": 20, "1.25 eV": 20, "1.5 eV": 25, "2 eV": 18, "3 eV": 13, "5 eV": 5.3}, "colour_CIELAB": {"L*": 76, "a*": 1, "b*": -7, "C*": 7}, "sunlight_absorbed_by_an_opaque_piece_percent": 46, "daylight_through_a_10_nm_film_percent": 23, "absorption_of_a_small_sphere_in_water_um2_per_um3": {"400 to 700 nm": 14, "700 to 1350 nm": 5.4}, "mean_interband_ε2_from_800_to_2500_nm": 35}, "ground_state": {"method": "r²SCAN", "program": "dft", "energy_above_hull_meV_per_atom": 48, "magnetic_order": "ferromagnetic"}, "notes_on_the_results": {"notes": ["The mean ε₁ first rises through zero at 0.15 eV, but with an ε₂ of 170 that is too damped to count as a plasmon. The lowest zero that is sharp, or has little loss, is the plasmon at 16.43 eV.", "Up to 8 eV, the mean ε₂ of the transitions between bands has local peaks of 26 at 1.6 eV, 23 at 2.5 eV, 16 at 3.9 eV and 13 at 6.3 eV. It is already over 1 at 0.3 eV, the lowest energy that is looked at, so no onset is given. A clear window, in which it stays under 1 just above the plasmon, is looked for only where the plasmon lies under 5 eV.", "Between 0.5 and 5 eV, a small sphere of it in water absorbs with its most prominent peak at 4.96 eV, where its cross-section for each volume is 85 μm² per μm³ and ε is −1.4 + 5.5i. The sphere's plasmon needs ε₁ near −3.5 and a small ε₂.", "The remaining notes are on the crystal's structure and ground state.", "DFT often gives a metal weak moments that the real one lacks, so this one's may not be real."]}, "run_times": {"this_property": ["r²SCAN single point with independent-particle optics (9 atoms, 864 k-points, 73 empty bands, spin-polarised): 7.2 min on 4 vCPUs (Intel Xeon 6975P-C)."]}}